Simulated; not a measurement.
{"formula": "La2GaN3", "space_group": "C2/c", "property": "point defect", "of": {"defect": "C on N's site", "site": ["N", "4e", 0, 0.9926, 0.25]}, "method": {"name": "HSE06 supercell at one k-point, with the atoms held where r²SCAN left them after a search in PBEsol, and corrected for its size", "program": "VASP 6.6.1, with our DFT code for the band gap and the permittivities, and pydefect 0.10.1 for the correction"}, "notes": ["VASP then ran HSE06 on six of the defect's structures and on the perfect cell, with the atoms held. Those are the states that were stable in r²SCAN or might become so, and the hybrid hasn't tested any other charge. The valence-band top is the perfect cell's highest level, moved by r²SCAN's step from its k-point to the true top, and the gap of 2.6 eV is HSE06's by our DFT code.", "Only the nearest neighbours are listed, so longer bonds may be left out.", "The remaining notes are on the crystal's structure and ground state.", "The gap in r²SCAN is typically 20 to 30% too narrow, by our tests."], "caution": "Some of these results are doubtful; see the notes after them.", "structure": {"cell": {"a": 5.714, "b": 10.932, "c": 11.993, "beta": 93.48}, "sites": [["La", "8f", 0.2391, 0.1053, 0.4252], ["La", "8f", 0.2395, 0.2068, 0.8491], ["Ga", "8f", 0.2308, 0.4985, 0.3372], ["N", "4e", 0, 0.5982, 0.25], ["N", "4e", 0, 0.9926, 0.25], ["N", "8f", 0.1741, 0.3229, 0.3703], ["N", "8f", 0.2176, 0.1005, 0.0286]], "relaxed_in": "r²SCAN", "starting_structure": "a calculated one from the Materials Project"}, "values": {"host_band_gap_eV": 2.63, "stable_charges": [3, 0, -1], "transition_levels": [{"charges": "+3/0", "above_valence_band_eV": 0.93, "below_conduction_band_eV": 1.7}, {"charges": "0/-1", "above_valence_band_eV": 0.95, "below_conduction_band_eV": 1.68}]}, "ground_state": {"method": "r²SCAN", "program": "our DFT code", "energy_above_hull_meV_per_atom": 0, "magnetic_order": "none"}, "notes_on_the_results": {"notes": ["Charges from +3 to −1 were calculated, in a supercell of 72 atoms whose images lie 10.2 Å apart. There, at one mean-value k-point, away from Γ, VASP relaxed 23 defect structures with PBEsol, and then, with r²SCAN, the best at each charge that the defect held. A relaxation stops, often at its first step in the second functional, once it is predicted to gain under 4 meV more in the first or 8 meV in the second, and that gain is counted. One that runs out of steps may have up to 50 meV left. The size correction (after Kumagai and Oba) uses a static permittivity of 35 to 42 by axis. Of three sites it is on the one that is lowest at a charge of −1, by 0.00 and 0.27 eV in PBEsol. Its other charges were started only there, and on another site its levels may differ. Of the four sites that N has, only three were calculated.", "As the Fermi level rises through the gap, the defect's charge goes from +3 to 0, then −1. (+3/0) lies 0.93 eV above the valence-band top and 1.70 eV below the conduction-band bottom. It takes more than one electron at once (negative U), and there the charge +2 lies 0.13 eV higher and +1 lies 0.42 eV higher. (0/−1) lies 0.95 eV above the valence-band top and 1.68 eV below the conduction-band bottom.", "Counting from the valence-band top, the study from r²SCAN's energies, in the same gap, has (+3/0) at 0.85 eV; (0/−1) at 1.04 eV.", "At a charge of −1, it has 2 Ga at 1.92 Å and 4 La at 2.66 to 2.86 Å, where N had 2 Ga at 1.91 Å and 4 La at 2.73 to 2.80 Å. At a charge of 0, with one unpaired electron and 54% of the atoms' spin on one C, it has 2 Ga at 1.96 Å and 2 La at 2.66 Å, where N had 2 Ga at 1.91 Å and 4 La at 2.73 to 2.80 Å (of which 2 La are now 3.06 Å away), and lies 0.3 Å off the site. At a charge of +3, it has 1 N at 1.21 Å and 2 La at 2.69 Å, where N had 2 Ga at 1.91 Å and 4 La at 2.73 to 2.80 Å (of which 2 La are now 3.65 to 3.71 Å away and 2 Ga are now 2.45 to 2.48 Å away), and lies 1.0 Å off the site, and one N atom has moved 2.8 Å towards the defect's site.", "At a charge of +3, HSE06 leaves a force of 1.3 eV/Å, net of any in the perfect cell, on an atom, so that state might gain up to some tenths of an eV by relaxing.", "Much of the conduction-band bottom lies on La, whose 4f levels r²SCAN misplaces, so the defect's levels are less sure than usual.", "HSE06 often makes so wide a gap too narrow, by a few tenths of an eV or, in the widest, by over 2 eV, so levels may lie further from one edge or both than is given, and one just inside the true gap may be missed."], "on_the_method": {"known_error": "Only two deep acceptors' levels were checked, which were 0.06 and 0.13 eV deeper than measured."}}, "run_times": {"this_property": ["Our DFT code, r²SCAN single point (24 atoms, 30 k-points): 16 s on 4 vCPUs (AMD EPYC).", "Our DFT code, HSE06 single point with band energies (24 atoms, 30 k-points, bands at 3 k-points): 4.5 min on 16 vCPUs (AMD EPYC).", "Our DFT code, r²SCAN single point with band energies (24 atoms, 75 k-points, bands at 4 k-points): 12 s on 16 vCPUs (AMD EPYC).", "Our DFT code, r²SCAN DFPT Γ-point phonons, permittivity and Born charges with their ground state (24 atoms, 48 k-points, further k-points of its own for the field's response): 1.7 min on 16 vCPUs (AMD EPYC).", "pydefect, finite-size charge corrections, 35 runs: 2 to 5 s each on 4 vCPUs, summing to 94 s.", "Its runs, timed or not, include those on the perfect crystal, and the semilocal search for the defect's structures."]}}